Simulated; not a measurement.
{"formula": "LiCdInO3", "space_group": "P2_1/m", "property": "relaxed structure and formation energy", "method": {"name": "r²SCAN", "program": "dft", "known_error": "On oxides and halides in our tests, it missed measured formation enthalpies by 0.07 eV per atom and volumes by 1% on average. Its competing phases and elements may have used any of our builds. Put on one zero, their energies agreed within 0.13 meV per atom in nine of ten, but about one magnetic run in fifty ended in another state."}, "notes": ["A learned potential took the relaxation's first steps, and DFT finished it. No distortion of lower symmetry was looked for, except any that an order of spins or orbitals brings, so the crystal may be unstable against one.", "The hull is built from a list of measured and predicted phases of these elements, in the same method. Most of those were relaxed by a learned potential and then loosely by DFT, which in a few left the potential's cell as it was.", "A label such as O1 counts that element's sites, in the structure's order.", "The formation energy is relative to bcc Li, hcp Cd, tetragonal In and O₂ molecules.", "Our list of phases has no other structure of this formula, so none was compared.", "The gap of an oxide of Zn, Cd, In or tetravalent Sn in r²SCAN is often half the real one."], "values": {"formation_energy_eV_per_atom": -1.667, "energy_above_hull_meV_per_atom": 52, "cohesive_energy_eV_per_atom": 3.93, "band_gap_eV": 1.64, "gap_is_direct": false, "least_direct_gap_eV": 1.68, "density_g_per_cm3": 6.51, "volume_Å3_per_atom": 12.0, "magnetic_order": "none", "dimensions_of_bonding": 3, "is_polar": false, "nearest_neighbours_Å": {"In–O": 2.11, "Li–O": 2.11, "Cd–O": 2.21}, "neighbours": {"Li": "5 O (1 at 2.11, 2 at 2.16 and 2 at 2.24 Å) [LiO₅ square pyramid]", "Cd": "6 O (5 at 2.21 to 2.42 and 1 at 2.83 Å) [CdO₆ octahedron, uneven bonds, angles 78 to 109°]", "In": "6 O at 2.11 to 2.26 Å [InO₆ octahedron, angles 84 to 95°]", "O1": "3 In (2 at 2.24 and 1 at 2.26 Å) and 3 Cd (2 at 2.42 and 1 at 2.83 Å)", "O2": "1 In at 2.11 Å, 2 Li at 2.16 Å and 2 Cd at 2.21 Å", "O3": "3 Li (1 at 2.11 and 2 at 2.24 Å), 2 In at 2.17 Å and 1 Cd at 2.27 Å"}, "shortest_distances_of_other_pairs_Å": {"Li–Li": 2.9, "Li–Cd": 2.96, "Li–In": 2.97, "Cd–Cd": 3.18, "In–In": 3.18, "Cd–In": 3.32}, "lowest_mixture_of_other_formulas": [{"formula": "LiInO2", "space_group": "I4_1/amd", "share_of_atoms": 0.667, "formation_energy_eV_per_atom": -1.95, "structure_is_from": "the Materials Project"}, {"formula": "CdO", "space_group": "Fm-3m", "share_of_atoms": 0.333, "formation_energy_eV_per_atom": -1.257, "structure_is_from": "the Materials Project"}], "energy_above_that_mixture_meV_per_atom": 52}, "structure": {"cell": {"a": 5.904, "b": 3.181, "c": 7.692, "beta": 94.58}, "sites": [["Li", "2e", 0.2059, 0.25, 0.0201], ["Cd", "2e", 0.5859, 0.25, 0.2951], ["In", "2e", 0.9183, 0.25, 0.6755], ["O", "2e", 0.2175, 0.25, 0.5095], ["O", "2e", 0.6344, 0.25, 0.8256], ["O", "2e", 0.9207, 0.25, 0.168]], "relaxed_in": "r²SCAN", "before_relaxation": {"source": "a calculated one from the Alexandria database", "space_group": "P2_1/m", "cell": {"a": 5.991, "b": 3.222, "c": 7.819, "beta": 94.67}, "sites": [["Li", "2e", 0.2031, 0.25, 0.0203], ["Cd", "2e", 0.5869, 0.25, 0.2933], ["In", "2e", 0.9183, 0.25, 0.6744], ["O", "2e", 0.2161, 0.25, 0.5106], ["O", "2e", 0.6356, 0.25, 0.825], ["O", "2e", 0.9209, 0.25, 0.1674]]}}, "notes_on_the_results": {"notes": ["Through its 5 O, Li shares edges with 4 Li, 1 Cd and 3 In, and corners with 5 Cd and 2 In. Through its 6 O, Cd shares edges with 1 Li, 4 Cd and 5 In, and corners with 5 Li and 3 In. Through its 6 O, In shares edges with 3 Li, 5 Cd and 4 In, and corners with 2 Li and 3 Cd.", "No moments survive from a start with parallel spins.", "The band gap is indirect, from the zone-boundary point k = (0, 0, 0.5) to Γ. The least direct gap lies at Γ. Here k is in the reciprocal axes of the conventional cell."]}, "run_times": {"relaxation_and_ground_state": ["The learned potential PET-MAD, first guess at the structure, which DFT may not use (12 atoms): 15 s on 4 vCPUs (Intel Xeon).", "r²SCAN single point, 2 runs (12 atoms): 14 s (270 k-points) and 18 s (60 k-points, spin-polarised) on 4 vCPUs (Intel Xeon).", "r²SCAN relaxation (12 atoms, 60 k-points, 8 steps): 18 s on 4 vCPUs (Intel Xeon).", "r²SCAN single point with band energies (12 atoms, 60 k-points, bands at 139 k-points): 6 s on 16 vCPUs (Intel Xeon).", "r²SCAN single point with band energies, 2 runs (12 atoms, 60 k-points): 9 s (bands at 45 k-points) and 14 s (bands at 15 k-points) on 4 vCPUs (Intel Xeon).", "Together these used 7.5 vCPU-minutes."]}}